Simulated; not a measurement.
{"formula": "YFe5Ga7", "space_group": "Imm2", "property": "electric field gradients and quadrupole couplings", "method": {"name": "r²SCAN", "program": "dft", "known_error": "In our tests on 74 crystals, none a known magnet or with a U, 83 quadrupole couplings lay typically 10% from the measured ones, but small ones can be far off, and in four salts with nearly degenerate d orbitals Fe's Mössbauer splittings were mostly 1.6 to 3 times too large."}, "notes": ["The gradients are for atoms at rest. Vzz is the tensor's principal value of largest size. A coupling is the size of eQVzz/h, for the isotope's tabulated quadrupole moment Q (Stone, IAEA, INDC(NDS)-0833, 2021). A site's number counts its element's sites in the structure's order.", "The gradients are those of the magnetic state, whose order, uneven filling of the orbitals or slight distortion can give a site a gradient or an asymmetry that the structure's symmetry forbids. Where it makes a site's atoms differ, the largest is given. An NQR line leaves out the hyperfine field of that order, which would split it.", "The remaining notes are on the crystal's structure and ground state.", "r²SCAN can give a metal moments that are too large, or that the real one lacks, and can choose the wrong order."], "caution": "Some of these results are doubtful; see the notes after them.", "values": {"sites": {"Y": {"Vzz_1e21_V_per_m2": 3.74, "asymmetry": 0.45}, "Fe1": {"Vzz_1e21_V_per_m2": -6.69, "asymmetry": 0.45}, "Fe2": {"Vzz_1e21_V_per_m2": -3.9, "asymmetry": 0.82}, "Ga1": {"Vzz_1e21_V_per_m2": -7.13, "asymmetry": 0.18, "Vzz_axis": "along b", "isotope": "69Ga", "quadrupole_coupling_size_MHz": 29.5, "highest_NQR_line_MHz": 14.8}, "Ga2": {"Vzz_1e21_V_per_m2": 5.71, "asymmetry": 0.78, "Vzz_axis": "along c (along its bonds to Ga and Y)", "isotope": "69Ga", "quadrupole_coupling_size_MHz": 23.6, "highest_NQR_line_MHz": 12.9}, "Ga3": {"Vzz_1e21_V_per_m2": 8.64, "asymmetry": 0.7, "Vzz_axis": "along c", "isotope": "69Ga", "quadrupole_coupling_size_MHz": 35.7, "highest_NQR_line_MHz": 19.3}, "Ga4": {"Vzz_1e21_V_per_m2": 8.73, "asymmetry": 0.91, "Vzz_axis": "at 77° to its shortest bond (to Fe)", "isotope": "69Ga", "quadrupole_coupling_size_MHz": 36.1, "highest_NQR_line_MHz": 20.4}, "Ga5": {"Vzz_1e21_V_per_m2": -8.68, "asymmetry": 0.72, "Vzz_axis": "at 20° to its shortest bond (to Fe)", "isotope": "69Ga", "quadrupole_coupling_size_MHz": 35.9, "highest_NQR_line_MHz": 19.4}}}, "structure": {"cell": {"a": 5.05, "b": 8.661, "c": 8.686}, "sites": [["Y", "2a", 0, 0, 0], ["Fe", "2b", 0, 0.5, 0.2618], ["Fe", "8e", 0.2481, 0.2498, 0.7534], ["Ga", "2a", 0, 0, 0.3405], ["Ga", "2a", 0, 0, 0.6696], ["Ga", "2b", 0, 0.5, 0.7338], ["Ga", "4d", 0, 0.2924, 0.4972], ["Ga", "4d", 0, 0.3418, 0.01]], "relaxed_in": "r²SCAN", "starting_structure": "a calculated one from the Alexandria database"}, "ground_state": {"method": "r²SCAN", "program": "dft", "energy_above_hull_meV_per_atom": 0, "magnetic_order": "ferromagnetic"}, "notes_on_the_results": {"notes": ["By Löwdin's projections, Ga3's p orbital along the axis of Vzz holds 0.69 electrons, and the two across it 0.86 each on average; Ga4's p orbital along the axis of Vzz holds 0.69 electrons, and the two across it 0.88 each on average; Ga5's p orbital along the axis of Vzz holds 0.94 electrons, and the two across it 0.70 each on average. These counts move charge from anions to cations, so they compare only between sites with like neighbours, and to about 0.03 electron. In our tests such counts followed large changes of a gradient, but not always those of about 10%.", "At Y, Fe1 and Fe2, a coarser mesh of k-points may change the gradient by up to a quarter, or by 0.04 × 10²¹ V/m² where it is small.", "Where the asymmetry is near 1, Vzz's sign and axis say little."]}, "run_times": {"this_property": ["r²SCAN single point with electric field gradients, 2 runs (13 atoms, spin-polarised): 92 s (500 k-points) and 3.1 min (1,215 k-points) on 16 vCPUs (AMD EPYC).", "r²SCAN single point (13 atoms, 576 k-points, spin-polarised): 94 s on 16 vCPUs (AMD EPYC).", "Together these used 99 vCPU-minutes."]}}